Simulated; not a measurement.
{"formula": "MgCoZn12", "space_group": "C2/m", "property": "electric field gradients and quadrupole couplings", "method": {"name": "r²SCAN", "program": "dft", "known_error": "In our tests on 74 crystals, 83 quadrupole couplings of various elements lay typically 10% from the measured ones, and within 25% four times in five, though small ones can be far off."}, "notes": ["The gradients are for atoms at rest. Vzz is the tensor's principal value of largest size. A coupling is the size of eQVzz/h, for the isotope's tabulated quadrupole moment Q (Stone, IAEA, INDC(NDS)-0833, 2021). A site's number counts its element's sites in the structure's order.", "At Mg, Zn1, Zn2, Zn3 and Zn4, a coarser mesh of k-points may change the gradient by up to a quarter, or by 0.04 × 10²¹ V/m² where it is small.", "The remaining notes are on the crystal's structure and ground state.", "r²SCAN puts the magnetic metals Cr, Fe and Co too low in energy beside many of their compounds, so one that has been made can seem unstable, most of all where that element is among its competing phases."], "caution": "Some of these results are doubtful; see the notes after them.", "values": {"sites": {"Mg": {"Vzz_1e21_V_per_m2": -2.77, "asymmetry": 0.22, "isotope": "25Mg", "quadrupole_coupling_size_MHz": 13.3, "highest_NQR_line_MHz": 3.96}, "Co": {"Vzz_1e21_V_per_m2": 1.73, "asymmetry": 0.58, "Vzz_axis": "towards a neighbouring Mg", "isotope": "59Co", "quadrupole_coupling_size_MHz": 17.6, "highest_NQR_line_MHz": 3.64}, "Zn1": {"Vzz_1e21_V_per_m2": -5.42, "asymmetry": 0.52, "isotope": "67Zn", "quadrupole_coupling_size_MHz": 16.0, "highest_NQR_line_MHz": 4.57}, "Zn2": {"Vzz_1e21_V_per_m2": 2.59, "asymmetry": 0.28, "isotope": "67Zn", "quadrupole_coupling_size_MHz": 7.64, "highest_NQR_line_MHz": 2.26}, "Zn3": {"Vzz_1e21_V_per_m2": -5.14, "asymmetry": 0.71, "isotope": "67Zn", "quadrupole_coupling_size_MHz": 15.2, "highest_NQR_line_MHz": 4.21}, "Zn4": {"Vzz_1e21_V_per_m2": -5.12, "asymmetry": 0.68, "isotope": "67Zn", "quadrupole_coupling_size_MHz": 15.1, "highest_NQR_line_MHz": 4.22}}}, "structure": {"cell": {"a": 10.662, "b": 7.154, "c": 5.378, "beta": 103.56}, "sites": [["Mg", "2a", 0, 0, 0], ["Co", "2c", 0, 0, 0.5], ["Zn", "4i", 0.2234, 0, 0.3873], ["Zn", "4i", 0.384, 0, 0.0523], ["Zn", "8j", 0.0753, 0.3051, 0.3326], ["Zn", "8j", 0.1798, 0.1846, 0.7907]], "relaxed_in": "r²SCAN", "starting_structure": "a calculated one, made by putting other elements into a structure from the Materials Project or the Crystallography Open Database and relaxing it with the learned potential PET-OMat"}, "ground_state": {"method": "r²SCAN", "program": "dft", "energy_above_hull_meV_per_atom": 35, "magnetic_order": "none"}, "notes_on_the_results": {"notes": ["At Co, a coarser mesh of k-points changes the gradient by 12%.", "By Löwdin's projections, Co's d orbitals hold 8.32 electrons, and dxy + dx²−y² − (dxz + dyz)/2 − dz² is +0.02, with z along the axis of Vzz. These counts move charge from anions to cations, so they compare only between sites with like neighbours, and to about 0.03 electron. A positive imbalance makes Vzz more positive, but uneven p orbitals, which aren't counted, often outweigh it."]}, "run_times": {"this_property": ["r²SCAN single point with electric field gradients, 2 runs (14 atoms): 15 s (432 k-points) and 33 s (1,000 k-points) on 16 vCPUs (AMD EPYC).", "r²SCAN single point (14 atoms, 432 k-points): 21 s on 16 vCPUs (AMD EPYC).", "Together these used 18 vCPU-minutes."]}}